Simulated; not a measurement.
{"formula": "NdPS", "space_group": "Pnma", "property": "Bader charges", "method": {"name": "r²SCAN, with Bader's analysis of the density", "program": "our DFT code", "known_error": "In our tests on ten compounds of lanthanides with 4f in the core, our DFT code's charge on the lanthanide was 0.03 to 0.08 e higher than VASP's, and no other element's differed by more."}, "notes": ["A Bader charge is not an oxidation state: in a salt it's usually smaller, and in an alloy it also counts how the atoms share the space.", "Our own script averages the atoms' charges, and gives any maximum of the density on a bond between two like atoms of a non-metal or metalloid to those atoms.", "The remaining notes are on the crystal's structure and ground state.", "Nd is calculated as trivalent, with its 4f electrons held in the core, so their moment and levels are left out. Its PAW file is pslibrary's, regenerated with an added f projector that was set by agreement with VASP."], "caution": "The crystal's structure or ground state is in some doubt; see the notes after the results.", "structure": {"cell": {"a": 5.586, "b": 5.517, "c": 17.196}, "sites": [["Nd", "4c", 0.0164, 0.25, 0.148], ["Nd", "4c", 0.483, 0.25, 0.8626], ["P", "8d", 0.1949, 0.5451, 0.9972], ["S", "4c", 0.0124, 0.25, 0.3175], ["S", "4c", 0.4844, 0.25, 0.6894]], "relaxed_in": "r²SCAN", "starting_structure": "a calculated one from the Materials Project"}, "values": {"mean_charges_e": {"Nd": 1.87, "P": -0.56, "S": -1.3}, "mean_basin_volumes_Å3": {"Nd": 18.3, "P": 22.2, "S": 25.7}}, "ground_state": {"method": "r²SCAN", "program": "our DFT code", "energy_above_hull_meV_per_atom": 0, "magnetic_order_without_4f_moments": "none"}, "notes_on_the_results": {"notes": ["The remaining notes are on the crystal's structure and ground state.", "Learned potentials relaxed some other structures of this formula and put them higher, and DFT didn't calculate them, so one may still be lower.", "In r²SCAN, a gap as narrow as this crystal's is often half the real one, or less."]}, "run_times": {"this_property": ["Our DFT code, r²SCAN single point with Bader charges (24 atoms, 100 k-points): 18 s on 16 vCPUs (AMD EPYC)."]}}